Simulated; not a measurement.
{"formula": "LaPoCl", "space_group": "P4/nmm", "property": "orbital make-up of the electronic states", "method": {"name": "r²SCAN+rVV10, with Löwdin's projections of the states", "program": "our DFT code", "known_error": "In our tests on 61 crystals, our DFT code and VASP agreed within 0.05 eV on a centre and 1 point on a share nine times in ten, but another choice of orbitals often changes a share by 10 to 60% of itself, and typically moves a centre by 0.1 eV, or by 0.3 for an early metal's d and 0.7 for a metal's p."}, "notes": ["Our DFT code projects the states on free atoms' orbitals, made orthogonal by Löwdin's method, and our own script averages over energy, so counts and shares are approximate.", "A shell's centre is the mean energy of the middle 80% of its filled states, over all its element's atoms, and its marks are the means around their 10% and 90% points. Its count includes its share of the bonds, so a formally empty shell has one too.", "Energies are from the valence-band top, and states are counted down to −12 eV, or −17 for La 5d, Po 6p and Cl 3p. A shell may have gaps between its marks, so its centre is a mean and needn't be a level. Weight in a distant band can pull a mark far out, and the centre too.", "The shares of the highest filled and the lowest empty state are means over any states that are degenerate with them. Those within 0.3 eV can differ, since a flatter band nearby can outweigh that state.", "The rest of the states lies in shells that aren't named, such as most elements' outer s, or in no orbital, as between the atoms. Most metals' empty p shells aren't projected on, so their neighbours' counts and shares take in part of that weight.", "The d shell of La is wide enough to take in part of the neighbours' states, so its weight in the filled states can be too high.", "The f shell of La is empty in the free atom, so its count is mixed in from other states, and its weight in the filled states depends much on the projection.", "r²SCAN puts the empty f levels of La too low, so their share of the lowest empty states can be too high.", "These states are calculated without spin–orbit coupling, which would split Po 6p, and could mix or swap the make-up of the band edges.", "The remaining notes are on the crystal's structure and ground state.", "Nearly all the compounds of Po from which the hull is built are copies of like elements' compounds, so a missing competing phase is likelier than usual.", "The ground state's two gaps alone don't show whether spin–orbit coupling has inverted the bands.", "Without spin–orbit coupling, the gap in r²SCAN+rVV10 of a compound of Pb, Bi or Po can be far wider than the real one, as it is in PbTe and Bi₂Te₃.", "With spin–orbit coupling a gap in r²SCAN+rVV10 is usually too narrow, unless the bands are inverted, so it needn't be nearer the real one than the gap without."], "values": {"filled_shells": {"La 5d": {"electrons_per_atom": 1.7, "centre_eV": null, "lower_mark_eV": null, "upper_mark_eV": -0.9}, "La 4f": {"electrons_per_atom": 0.2, "centre_eV": -1.91, "lower_mark_eV": -5.0, "upper_mark_eV": -0.4}, "Po 6p": {"electrons_per_atom": 4.5, "centre_eV": -1.73, "lower_mark_eV": -3.1, "upper_mark_eV": -0.6}, "Cl 3p": {"electrons_per_atom": 5.3, "centre_eV": -4.8, "lower_mark_eV": -5.8, "upper_mark_eV": -3.3}}, "shares_within_0.3_eV_of_the_valence_band_top_percent": {"Po 6p": 77, "La 5d": 7, "La 4f": 6, "Cl 3p": 5, "the rest": 5}, "shares_within_0.3_eV_of_the_conduction_band_bottom_percent": {"La 5d": 80, "La 4f": 11, "Po 6p": 2, "the rest": 8}, "shares_of_the_highest_filled_state_percent": {"Po 6p": 83, "La 4f": 10, "Cl 3p": 3, "La 5d": 2, "the rest": 2}, "shares_of_the_lowest_empty_state_percent": {"La 5d": 85, "La 4f": 7, "the rest": 8}}, "structure": {"origin_choice": 2, "cell": {"a": 4.589, "c": 8.436}, "sites": [["La", "2c", 0.25, 0.25, 0.2337], ["Po", "2c", 0.25, 0.25, 0.6369], ["Cl", "2a", 0.75, 0.25, 0]], "relaxed_in": "r²SCAN+rVV10", "starting_structure": "a guess, made by putting other elements into another crystal's structure, with its cell estimated from like compounds, by learned potentials and a fit to DFT's volumes"}, "ground_state": {"method": "r²SCAN+rVV10", "program": "our DFT code", "energy_above_hull_meV_per_atom": 0, "magnetic_order": "none"}, "notes_on_the_results": {"notes": ["Part of La 5d lies far down, among the s bands, which pull its lower mark down to −10.1 eV, and can pull its centre too, which comes out at −3.20 eV, so neither is given as a value."]}, "run_times": {"this_property": ["Our DFT code, r²SCAN+rVV10 single point with density of states (6 atoms, 196 k-points, 1,008-point k-mesh for the density of states): 13 s on 16 vCPUs (Intel Xeon)."]}}